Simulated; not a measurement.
{"formula": "Fr2NaCoF6", "space_group": "C2/m", "property": "magnetic ground state among collinear orders", "method": {"name": "r²SCAN+U (U = 2.3 eV on Co)", "program": "dft", "known_error": "On oxides and halides with a U in our tests, it told rightly whether a magnet has a net moment or is an antiferromagnet in 158 of 184, missed measured ordered moments by 0.3 μB on average, and gave an order to 10 of 11 that really have none."}, "notes": ["The moments are spins alone, and a site's is that within a sphere whose radius is about 0.4 of its atom's shortest bond.", "A label such as Co1 counts that element's sites, in the structure's order.", "The values with spin–orbit coupling rest on a further run, with no atom moved and the spins started along c. All the others leave it out.", "Nearly all the compounds of Fr from which the hull is built are copies of like elements' compounds, so a missing competing phase is likelier than usual.", "In our tests on five chlorides and bromides, the gap in r²SCAN with a U was up to 1.5 eV too narrow. We have tested no fluoride, whose gap may be several eV too narrow.", "With a U, an order of the d orbitals can distort a crystal far more than it really does."], "caution": "Some of these results are doubtful; see the notes after them.", "structure": {"cell": {"a": 11.005, "b": 6.348, "c": 10.786, "beta": 109.92}, "sites": [["Fr", "4i", 0.1302, 0, 0.383], ["Fr", "4i", 0.2811, 0, 0.8478], ["Na", "4i", 0.405, 0, 0.2102], ["Co", "2a", 0, 0, 0], ["Co", "2d", 0, 0.5, 0.5], ["F", "4i", 0.1845, 0, 0.1082], ["F", "4i", 0.3981, 0, 0.6168], ["F", "8j", 0.0361, 0.2199, 0.8944], ["F", "8j", 0.1052, 0.2888, 0.6133]], "relaxed_in": "r²SCAN+U (U = 2.3 eV on Co)", "starting_structure": "a guess, made by putting other elements into another crystal's structure, with its cell estimated from like compounds, by learned potentials and a fit to DFT's volumes"}, "values": {"magnetic_order": "antiferromagnetic", "kind_of_order_is_decided_in_this_method": false, "net_moment_μB_per_formula_unit": 0.0, "site_moments_μB": {"Co1": [3.17, -3.17], "Co2": [3.14, -3.14], "F4": [0.11, -0.11], "F2": [0.09, -0.09], "F3": [0.11, -0.11], "F1": [0.09, -0.09]}, "with_spin_orbit": {"sizes_of_spin_moments_μB": {"Co": 3.15}}, "without_it_on_the_same_k_points": {"sizes_of_spin_moments_μB": {"Co": 3.15}}}, "ground_state": {"method": "r²SCAN+U", "program": "dft", "energy_above_hull_meV_per_atom": 0}, "notes_on_the_results": {"notes": ["The lowest orders that were compared lie within 1 meV per magnetic atom of each other, so in this method the crystal would order only below about 10 K, if at all, unless other pairs of spins couple more strongly.", "The crystal's structure is within 0.1 Å of space group R-3m.", "The crystal's relaxation began in space group R-3m with 20 atoms in the primitive cell, and didn't keep that symmetry.", "The magnetic order is undecided, since the lowest states are too close to rank with confidence. One of them has a net moment of 4.0 μB per formula unit, and the values are for another. Spins are opposed in 1/3 of the Co1–Co2 pairs at 6.26 Å and in 2/3 of the Co1–Co1 pairs at 6.35 Å. The spins form alternating (100) layers, 5.2 Å apart. With its spins parallel, the net moment is 4.00 μB per formula unit, which counts the spin outside the spheres too.", "This is the lowest state found from six collinear starts. With the two compared states relaxed and with the full k-points, this state lies 0.1 meV per Co below parallel spins. The gap depends on the order: in r²SCAN+U and on the same k-points, another state, with a net moment of 4.0 μB per formula unit, has a gap that is 0.07 eV narrower.", "The electrons with a U may settle in several states, and this is the lowest that a search found in this cell. The orbitals with a U have less symmetry than the starting structure, and the atoms were free to follow."]}}